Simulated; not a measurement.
{"formula": "HfV2Ni9", "space_group": "P4/mmm", "property": "plasma frequency and Fermi velocity", "method": {"name": "r²SCAN", "program": "The DFT code and BoltzTraP2 26.3.1", "known_error": "In our tests on 28 metals, its plasma frequencies missed the measured ones by 13% in the median and were mostly too high, most of all in the magnets Fe and FeSn, at 1.7 and 2.6 times the measured."}, "notes": ["BoltzTraP2 interpolated the bands from 195 irreducible k-points. The sums over the Fermi surface are at 300 K, without spin–orbit coupling. The plasma frequency is Drude's, unscreened. All electrons are taken to have one mean free path λ, which isn't calculated. Correlations that make electrons heavier are left out.", "These are the figures of the magnetic order that is given, and can change much with that order.", "The remaining notes are on the crystal's structure and ground state.", "r²SCAN can give a metal moments that are too large, or that the real one lacks, and can choose the wrong order."], "structure": {"cell": {"a": 3.596, "c": 10.714}, "sites": [["Hf", "1a", 0, 0, 0], ["V", "2g", 0, 0, 0.3392], ["Ni", "1c", 0.5, 0.5, 0], ["Ni", "2e", 0, 0.5, 0.5], ["Ni", "2h", 0.5, 0.5, 0.3382], ["Ni", "4i", 0, 0.5, 0.1779]], "relaxed_in": "r²SCAN", "starting_structure": "a calculated one from the Alexandria database"}, "values": {"plasma_frequency_eV": 1.92, "rms_fermi_velocity_1e5_m_per_s": 1.45, "resistivity_times_mean_free_path_1e-16_ohm_m2": 22.6, "lowest_plasma_frequency_eV": 1.18, "highest_plasma_frequency_eV": 2.2, "resistivity_times_mean_free_path_along_best_axis_1e-16_ohm_m2": 17.2, "resistivity_times_mean_free_path_along_worst_axis_1e-16_ohm_m2": 60.8}, "ground_state": {"method": "r²SCAN", "program": "dft", "energy_above_hull_meV_per_atom": 70, "magnetic_order": "antiferromagnetic"}, "notes_on_the_results": {"notes": ["The plasma frequency is 2.20 eV in the ab plane and 1.18 along c, with a root mean square of 1.92. On their own k-mesh, these sums have 0.78 states per eV and atom at the Fermi level.", "The resistivity times λ is 17.2 × 10⁻¹⁶ Ω m² in the ab plane and 60.8 along c, with a harmonic mean of 22.6."]}, "run_times": {"this_property": ["r²SCAN single point with band energies, 7 runs (24 atoms, 300 k-points, spin-polarised): from 58 s (bands at 40 k-points) to 4.1 min (bands at 160 k-points) on 16 vCPUs (Intel Xeon), summing to 18 min.", "BoltzTraP2, band interpolation and Boltzmann transport, 3 runs (24 atoms): from 5 s (28 bands, 40 irreducible k-points) to 6 s (30 bands, 195 irreducible k-points) on 4 vCPUs (AMD EPYC), summing to 17 s.", "Together these used 4.9 vCPU-hours."]}}